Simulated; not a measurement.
{"formula": "SnGeO3", "space_group": "R-3", "property": "phonon spectrum", "method": {"name": "harmonic phonons by finite displacements in r²SCAN", "program": "Our DFT code for the forces and phonopy 4.13 for the interpolation, with our own scripts for the force constants and sums", "known_error": "In our tests of r²SCAN, 11 of 136 crystals with a measured structure had an imaginary mode, and in 7 crystals whose lowest mode was at 20i to 73i cm⁻¹, VASP's lay within 9 cm⁻¹ of it."}, "notes": ["The force constants are from frozen waves at 4 distinct wavevectors, on a superlattice that is at least 14 Å across.", "The LO–TO splitting is from Born charges and ε∞ found by perturbation theory in our DFT code with r²SCAN.", "The zone's boundary is listed only where a wave doubles the cell.", "A negative frequency is an imaginary one.", "Wavevectors q are in the reciprocal axes of the conventional cell. After ≡ comes the shortest equivalent one.", "The values leave out spin–orbit coupling.", "The remaining notes are on the crystal's structure and ground state.", "The gap in r²SCAN is typically 20 to 30% too narrow, by our tests."], "caution": "Some of these results are doubtful; see the notes after them.", "values": {"has_imaginary_modes": true, "most_imaginary_frequency_cm-1": -31, "most_imaginary_at": "q = (0, 1/2, 1) ≡ (1/2, 1/2, 0)", "highest_frequency_cm-1": 883, "optical_frequencies_at_gamma_cm-1": [33, 33, 39, 56, 57, 57, 69, 74, 74, 92, 92, 92, 92, 97, 102, 111, 111, 117, 122, 138, 141, 141, 141, 141, 143, 164, 164, 168, 191, 191, 198, 198, 200, 207, 207, 222, 222, 225, 252, 263, 263, 276, 276, 278, 278, 301, 301, 313, 318, 325, 325, 353, 359, 368, 368, 378, 378, 410, 424, 424, 440, 442, 442, 498, 510, 510, 530, 530, 543, 709, 711, 718, 718, 730, 730, 744, 751, 751, 770, 770, 797, 808, 847, 847, 875, 875, 882], "frequencies_at_zone_boundary_cm-1": {"q = (0, 1/2, 1) ≡ (1/2, 1/2, 0)": [-31, 10, 28, 35, 37, 49, 55, 66, 70, 71, 75, 78, 81, 85, 85, 90, 97, 104, 114, 115, 121, 123, 129, 135, 136, 142, 143, 146, 159, 164, 172, 176, 185, 195, 199, 206, 217, 221, 233, 238, 243, 247, 259, 261, 266, 268, 288, 288, 293, 301, 315, 321, 332, 338, 351, 352, 368, 372, 379, 385, 419, 422, 431, 441, 446, 451, 503, 506, 508, 528, 532, 549, 710, 710, 717, 717, 731, 739, 753, 755, 765, 779, 779, 797, 806, 850, 868, 871, 879, 883], "q = (0, 0, 3/2) ≡ (0, 1, 1/2)": [-24, 39, 39, 40, 57, 57, 68, 74, 74, 76, 77, 77, 89, 98, 98, 110, 110, 117, 132, 133, 139, 139, 141, 141, 143, 153, 153, 154, 161, 161, 170, 170, 183, 202, 202, 202, 208, 213, 231, 231, 241, 241, 259, 259, 259, 263, 263, 288, 301, 301, 312, 312, 314, 321, 364, 379, 379, 383, 383, 408, 423, 423, 424, 424, 432, 438, 498, 503, 503, 544, 544, 565, 711, 720, 720, 721, 727, 727, 762, 762, 763, 787, 787, 797, 802, 851, 851, 873, 873, 875], "q = (1/2, 0, 1/2)": [34, 35, 44, 44, 50, 51, 61, 65, 71, 77, 81, 86, 89, 96, 98, 100, 116, 117, 122, 123, 139, 140, 144, 145, 146, 152, 156, 161, 163, 171, 176, 180, 185, 193, 197, 206, 208, 214, 218, 224, 238, 242, 255, 255, 265, 265, 274, 287, 295, 300, 306, 316, 320, 325, 369, 375, 380, 382, 385, 390, 412, 414, 427, 428, 440, 441, 498, 507, 511, 540, 544, 569, 714, 716, 716, 718, 734, 744, 750, 757, 761, 768, 797, 803, 806, 847, 851, 871, 874, 876]}, "dispersion_cm-1": {"(ζ, 0, 0)": {"ζ = 0": [0, 0, 0, 33, 33, 39, 56, 57, 67, 69, 74, 74, 92, 92, 92, 97, 98, 102, 111, 111, 117, 122, 138, 141, 141, 141, 142, 143, 164, 168, 170, 191, 194, 198, 198, 200, 207, 207, 222, 225, 226, 252, 263, 263, 276, 276, 278, 298, 301, 313, 318, 321, 325, 325, 353, 359, 368, 368, 378, 385, 410, 425, 440, 442, 442, 452, 498, 510, 512, 530, 530, 543, 709, 711, 718, 718, 730, 744, 749, 751, 751, 770, 797, 806, 808, 847, 872, 875, 875, 882], "ζ = 3/4*": [-46, 28, 33, 38, 48, 50, 61, 62, 66, 69, 73, 78, 79, 83, 87, 91, 98, 106, 108, 116, 124, 126, 130, 133, 137, 139, 145, 149, 161, 162, 168, 176, 183, 198, 202, 203, 218, 225, 229, 235, 244, 248, 260, 261, 268, 273, 282, 290, 294, 298, 315, 327, 330, 332, 352, 355, 367, 373, 378, 385, 421, 424, 429, 441, 444, 451, 503, 506, 508, 529, 531, 549, 710, 710, 714, 723, 729, 737, 753, 757, 767, 769, 784, 797, 808, 852, 862, 876, 879, 882], "ζ = 1*": [-51, 32, 32, 49, 49, 54, 64, 64, 65, 72, 72, 76, 77, 77, 84, 92, 103, 103, 107, 120, 120, 128, 128, 130, 138, 142, 142, 155, 155, 162, 171, 171, 180, 198, 203, 203, 219, 229, 235, 235, 242, 242, 264, 264, 268, 277, 277, 288, 294, 294, 315, 329, 329, 329, 354, 354, 366, 376, 376, 385, 425, 425, 426, 442, 442, 451, 504, 504, 508, 530, 530, 549, 710, 710, 713, 727, 727, 735, 756, 756, 773, 773, 774, 798, 809, 857, 857, 877, 880, 880], "ζ = 3/2": [-31, 10, 28, 35, 37, 49, 55, 66, 70, 71, 75, 78, 81, 85, 85, 90, 97, 104, 114, 115, 121, 123, 129, 135, 136, 142, 143, 146, 159, 164, 172, 176, 185, 195, 199, 206, 217, 221, 233, 238, 243, 247, 259, 261, 266, 268, 288, 288, 293, 301, 315, 321, 332, 338, 351, 352, 368, 372, 379, 385, 419, 422, 431, 441, 446, 451, 503, 506, 508, 528, 532, 549, 710, 710, 717, 717, 731, 739, 753, 755, 765, 779, 779, 797, 806, 850, 868, 871, 879, 883]}, "(ζ, ζ, 0)": {"ζ = 0": [0, 0, 0, 33, 33, 39, 56, 57, 67, 69, 74, 74, 92, 92, 92, 97, 98, 102, 111, 111, 117, 122, 138, 141, 141, 141, 142, 143, 164, 168, 170, 191, 194, 198, 198, 200, 207, 207, 222, 225, 226, 252, 263, 263, 276, 276, 278, 298, 301, 313, 318, 321, 325, 325, 353, 359, 368, 368, 378, 385, 410, 425, 440, 442, 442, 452, 498, 510, 512, 530, 530, 543, 709, 711, 718, 718, 730, 744, 749, 751, 751, 770, 797, 806, 808, 847, 872, 875, 875, 882], "ζ = 1/3*": [-29, 17, 24, 33, 36, 44, 58, 59, 66, 70, 77, 79, 82, 87, 90, 92, 96, 104, 108, 116, 122, 127, 131, 136, 137, 139, 145, 146, 160, 166, 168, 182, 187, 197, 199, 204, 214, 219, 227, 231, 250, 251, 253, 258, 266, 273, 285, 292, 295, 304, 314, 323, 330, 335, 352, 354, 367, 371, 379, 384, 417, 423, 432, 442, 446, 451, 501, 507, 510, 528, 532, 547, 710, 710, 717, 717, 731, 740, 750, 756, 763, 770, 792, 797, 806, 849, 869, 872, 878, 883], "ζ = 1/2": [-31, 10, 28, 35, 37, 49, 55, 66, 70, 71, 75, 78, 81, 85, 85, 90, 97, 104, 114, 115, 121, 123, 129, 135, 136, 142, 143, 146, 159, 164, 172, 176, 185, 195, 199, 206, 217, 221, 233, 238, 243, 247, 259, 261, 266, 268, 288, 288, 293, 301, 315, 321, 332, 338, 351, 352, 368, 372, 379, 385, 419, 422, 431, 441, 446, 451, 503, 506, 508, 528, 532, 549, 710, 710, 717, 717, 731, 739, 753, 755, 765, 779, 779, 797, 806, 850, 868, 871, 879, 883]}, "(0, 0, ζ)": {"ζ = 0": [0, 0, 0, 33, 33, 39, 57, 57, 69, 74, 74, 76, 92, 92, 92, 92, 97, 104, 111, 111, 117, 125, 141, 141, 141, 141, 143, 155, 164, 164, 191, 191, 195, 198, 198, 200, 207, 207, 222, 222, 225, 258, 263, 263, 276, 276, 278, 278, 301, 301, 317, 318, 325, 325, 359, 368, 368, 378, 378, 378, 410, 425, 425, 442, 442, 444, 498, 510, 510, 530, 530, 576, 711, 718, 718, 730, 730, 743, 751, 751, 770, 770, 779, 797, 808, 847, 847, 875, 875, 882], "ζ = 3/4*": [-24, 41, 41, 49, 49, 49, 68, 68, 68, 74, 74, 82, 82, 83, 88, 103, 106, 106, 123, 130, 130, 135, 136, 136, 138, 148, 148, 158, 158, 161, 174, 174, 176, 196, 205, 205, 222, 222, 224, 236, 236, 236, 259, 259, 271, 274, 280, 280, 293, 293, 311, 323, 323, 328, 361, 361, 376, 380, 380, 382, 416, 426, 426, 438, 443, 443, 501, 508, 508, 535, 535, 561, 713, 713, 713, 724, 724, 743, 754, 754, 772, 773, 773, 798, 816, 853, 853, 876, 876, 876], "ζ = 9/8*": [-52, 35, 35, 51, 51, 56, 59, 64, 64, 73, 73, 76, 83, 83, 90, 92, 104, 104, 109, 123, 123, 129, 132, 132, 139, 142, 142, 156, 156, 162, 169, 169, 182, 199, 203, 203, 214, 226, 235, 235, 245, 245, 262, 262, 264, 275, 275, 290, 294, 294, 316, 325, 325, 326, 360, 360, 362, 376, 376, 393, 424, 424, 426, 437, 437, 454, 503, 503, 507, 533, 533, 552, 711, 711, 713, 728, 728, 730, 758, 758, 771, 776, 776, 797, 804, 856, 856, 877, 879, 879], "ζ = 3/2": [-24, 39, 39, 40, 57, 57, 68, 74, 74, 76, 77, 77, 89, 98, 98, 110, 110, 117, 132, 133, 139, 139, 141, 141, 143, 153, 153, 154, 161, 161, 170, 170, 183, 202, 202, 202, 208, 213, 231, 231, 241, 241, 259, 259, 259, 263, 263, 288, 301, 301, 312, 312, 314, 321, 364, 379, 379, 383, 383, 408, 423, 423, 424, 424, 432, 438, 498, 503, 503, 544, 544, 565, 711, 720, 720, 721, 727, 727, 762, 762, 763, 787, 787, 797, 802, 851, 851, 873, 873, 875]}}, "density_of_states": {"bin_width_cm-1": 50, "percent_of_modes": [5, 11, 12, 9, 8, 8, 5, 7, 6, 1, 5, 1, 0, 0, 7, 6, 2, 5], "percent_imaginary": 0.7}, "mean_frequency_cm-1": null, "zero_point_energy_meV_per_atom": null, "vibrational_entropy_J_per_K_mol_atoms": null, "isochoric_heat_capacity_J_per_K_mol_atoms": null}, "structure": {"cell": {"a": 15.534, "c": 7.192}, "sites": [["Sn", "18f", 0.0308, 0.2475, 0.4791], ["Ge", "18f", 0.0372, 0.2202, 0.9798], ["O", "18f", 0.0056, 0.7443, 0.215], ["O", "18f", 0.0161, 0.4462, 0.8039], ["O", "18f", 0.0621, 0.8794, 0.9003]], "relaxed_in": "r²SCAN", "starting_structure": "a calculated one from the Alexandria database"}, "ground_state": {"method": "r²SCAN", "program": "our DFT code", "energy_above_hull_meV_per_atom": 62, "magnetic_order": "none"}, "notes_on_the_results": {"notes": ["There are imaginary modes at 2 of the 4 wavevectors that were calculated. The lowest calculated mode is 31i cm⁻¹ at q = (0, 1/2, 1) ≡ (1/2, 1/2, 0). It has 69% of its kinetic energy on O and 23% on Sn. O moves furthest. So the crystal would distort at 0 K, unless zero-point motion prevents it. Heat can make such a structure stable, which harmonic phonons can't show. The interpolation between the waves goes down to 52i cm⁻¹, which may be its own error.", "The optical frequencies at Γ are without the shift of the longitudinal modes, which takes none above the highest.", "The sums over the modes don't count as values, since they need every mode to be real. With every imaginary mode, which is 0.7% of all, taken as a real one of the same size, the sums over the zone give a mean frequency of 345 cm⁻¹, a zero-point energy of 64.1 meV per atom, and at 298 K an entropy of 24.3 and a heat capacity of 19.2 J/(K·mol of atoms). The lowest gap in the spectrum runs from 338 to 351 cm⁻¹.", "The dispersion's lines are in the reciprocal axes of the conventional cell, and run from Γ up to the wave that doubles the primitive cell. A point with * is interpolated, which is least sure for the lowest branches, and can make a real mode imaginary. At ζ = 0 the longitudinal modes have their shift for that direction. A mode with * that lies below the lowest calculated one may be the interpolation's own error. Here the interpolation may well make the lowest modes too soft.", "The remaining notes are on the crystal's structure and ground state.", "Another structure of this formula, one from OQMD in space group R-3 too but with its atoms arranged differently, lies 61 meV per atom below the crystal."]}, "run_times": {"this_property": ["Our DFT code, r²SCAN single point, 138 runs: from 15 s (30 atoms, 56 k-points) to 90 s (60 atoms, 28 k-points) on 16 vCPUs, summing to 1.7 h.", "Our DFT code, r²SCAN DFPT permittivity and Born charges with their ground state (30 atoms, 32 k-points, further k-points of its own for the field's response): 34 s on 16 vCPUs (AMD EPYC).", "phonopy, phonon spectrum and thermal properties from given force constants (30 atoms): 11 s on 4 vCPUs (AMD EPYC).", "phonopy, phonon density of states from given force constants (30 atoms): 5 s on 4 vCPUs (AMD EPYC).", "phonopy, phonon dispersion from given force constants (30 atoms): 2 s on 4 vCPUs (AMD EPYC).", "Together these used 28 vCPU-hours."]}}